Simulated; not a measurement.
{"material": "amorphous SiO₂/largely crystalline HfO₂ with an oxide layer of 75% P and 25% Ba", "family": "dipole layers between amorphous silica and largely crystalline hafnia", "design": {"dopant": "P", "codopant": "Ba", "share": 25}, "added_cations_1e14_per_cm2": {"Ba": 1.81, "P": 5.44}, "method": "Learned potentials made this structure. NEP89 quenched the two films, and PET-MAD relaxed them, and then, with every mass set to 25 u, melted the middle of the stack at 5000 K, held it at 3200 K for 4.5 ps, cooled it to 1400 K in 9 ps and then to 100 K, and relaxed it. r²SCAN at 500 eV (PAW, Γ point, dipole correction) then relaxed it for up to 12 steps, towards 0.12 eV/Å. Atoms tagged 0 stayed where the potentials put them, and those tagged 2 moved as one body. The undoped stacks' and crystalline oxides' values were calculated beforehand in the DFT code, with the same PAW files. A threshold shift is the vacuum step of a blank, which is the same stack with a layer of HfO₂, less this stack's. In trials with P alone, no chain of bonds joined the silica to the hafnia in 3 of 16 cells. The shift of such a cell is that of two separate faces with the oxide between them, and not of a bonded gate stack.", "check_against_measurements": "This method missed its check: for six elements, differences between mean shifts were 0.32 V off, where 0.25 was allowed and predicting no change gives 0.44. That supports a large change's direction, and not its size. The other quantities are unchecked. No measured shift was compared for Ba. No measured shift was compared for P.", "limits": "There is no silicon channel, gate metal or fixed charge, and the layer was put at the interface by hand. The potentials have no explicit long-range electrostatics. PET-MAD's energies favour large dipoles more than r²SCAN's do, so it probably exaggerates differences between layers. The slab's free faces can set its gap. The melt's height is fixed by an assumed volume for each oxide, which the added thickness mostly repeats.", "note": "This is one small glass. Its step scatters from glass to glass by 0.6 to 1.2 V, depending on the layer, so only the mean of many is a prediction. A state's shares are as the DFT code divides it among the atoms, and another division would give other shares.", "zero_of_the_shifts": "The blank only adds HfO₂ to HfO₂, which should shift nothing, yet its vacuum step lies 0.26 ± 0.05 V from that of the stack with no layer, for an unknown cause. So the zero of these shifts is unsure by about that much, and those from the blank were mostly more negative than the measured ones.", "threshold_shift_of_all_cells_V": {"mean": -0.817, "standard_error": 0.097, "cells": 127, "mean_from_the_stack_with_no_layer": -0.553}, "r2SCAN": {"vacuum_step_hafnia_less_silica_eV": -1.51, "slab_gap_eV": 3.645, "highest_filled_state_shares": {"O": 0.95, "Si": 0.0, "Hf": 0.0, "P": 0.03, "Ba": 0.02}, "lowest_empty_state_shares": {"O": 0.41, "Si": 0.0, "Hf": 0.59, "P": 0.0, "Ba": 0.0}, "threshold_shift_V": -0.01, "largest_force_left_eV_per_angstrom": 0.107, "dopants": {"Ba": {"effective_coordination_number": 5.21, "oxygen_bond_angstrom": 2.713, "share_of_its_oxygens_on_Si": 0.18, "share_of_its_oxygens_on_Hf": 0.18}, "P": {"effective_coordination_number": 3.78, "oxygen_bond_angstrom": 1.536, "share_of_its_oxygens_on_Si": 0.09, "share_of_its_oxygens_on_Hf": 0.57}}, "Si_O_Si_bridges": 47, "oxygens_on_one_Si": 2, "O_O_bonds": 0}, "structure_from_the_learned_potentials": {"cell_angstrom": [10.5, 10.5, 30.0], "elements": "O Si O Si O O O Si O O Si Si O O Si Si O Si O Si O O O O O O Si O O Si Si O Si O O O O O O O O O Si O Si Si Si Si O O O O O O O O Si Si O O O O Si Si O O Si O O O O Si O O Hf O Hf O O O O O O O Hf Hf O Hf O O O O O O O O O O O Hf O Hf O O O Hf Hf O Hf O Hf O O O O Hf O O O O O Hf Hf Hf O Hf O Hf O O O O O Hf Hf O Hf Hf Hf O Hf O Hf O O O O O O O P O O O O O O P O O O P P O P Ba Ba O P", "tags": "1001101011100111000101100011100111001000000110010111100010001011001111101211211111111112221221112222222121112221222121212221111122212112222111221111111111111111111111111", "positions_angstrom": [[6.175, 1.182, 12.178], [8.084, 5.656, 6.457], [2.458, 1.23, 7.654], [0.764, 1.712, 11.813], [4.087, 6.116, 9.772], [4.621, 7.228, 5.362], [2.581, 3.131, 9.67], [8.967, 0.831, 7.042], [4.05, 7.281, 12.093], [5.792, 8.066, 10.257], [3.06, 3.445, 11.191], [7.81, 8.662, 6.659], [7.625, 8.585, 8.292], [8.324, 6.658, 10.413], [3.152, 6.401, 11.074], [6.577, 9.161, 9.38], [8.011, 5.58, 8.086], [2.859, 3.557, 5.624], [8.404, 7.239, 6.13], [8.15, 6.463, 12.013], [5.014, 1.647, 7.1], [0.567, 0.79, 13.125], [9.95, 2.666, 11.841], [6.356, 9.006, 6.027], [0.539, 3.223, 7.822], [4.599, 8.04, 7.826], [6.026, 2.456, 11.15], [9.374, 4.338, 9.966], [6.561, 6.56, 12.325], [5.016, 5.669, 5.776], [3.93, 6.607, 8.252], [7.346, 10.07, 10.486], [1.237, 7.393, 9.079], [2.752, 4.962, 11.66], [9.648, 1.973, 6.093], [4.716, 5.544, 7.354], [0.861, 0.915, 10.383], [10.43, 6.488, 8.81], [6.643, 5.344, 5.692], [5.637, 10.237, 8.616], [2.336, 6.854, 8.01], [2.965, 3.714, 7.236], [6.07, 1.26, 8.247], [7.369, 3.298, 11.38], [5.572, 7.75, 11.843], [10.417, 3.417, 6.303], [4.815, 8.59, 6.296], [9.574, 9.12, 12.38], [9.85, 0.458, 8.336], [9.877, 9.4, 10.804], [8.427, 10.224, 12.82], [2.129, 2.511, 12.096], [1.809, 7.16, 10.589], [3.967, 4.629, 5.03], [7.546, 1.38, 7.6], [0.984, 8.976, 8.901], [7.007, 10.295, 12.053], [3.644, 0.997, 6.511], [3.87, 9.921, 6.081], [9.304, 4.615, 6.072], [4.632, 3.185, 11.489], [1.226, 3.705, 5.321], [9.06, 5.777, 9.287], [8.904, 3.796, 11.418], [8.76, 9.914, 6.254], [3.258, 1.998, 5.265], [0.119, 10.194, 9.577], [5.963, 9.151, 12.599], [5.956, 2.139, 9.574], [8.886, 7.7, 12.681], [1.792, 10.082, 15.055], [2.073, 2.758, 8.188], [9.957, 7.413, 19.095], [3.223, 9.113, 23.149], [4.867, 3.709, 19.522], [8.468, 5.23, 20.913], [1.471, 7.999, 23.434], [1.42, 7.803, 21.208], [8.664, 7.727, 21.349], [3.165, 2.442, 19.774], [5.373, 10.233, 17.865], [3.14, 5.016, 19.071], [5.151, 2.439, 21.294], [4.831, 5.152, 21.037], [3.563, 0.878, 20.915], [3.141, 6.356, 20.835], [5.379, 10.329, 20.74], [10.221, 0.086, 24.537], [8.47, 4.183, 24.963], [4.969, 4.183, 24.97], [6.804, 7.83, 19.493], [8.473, 1.377, 24.912], [1.473, 9.437, 24.961], [4.757, 7.713, 21.136], [8.825, 5.056, 12.459], [0.129, 5.109, 18.862], [10.22, 9.113, 23.148], [8.47, 9.435, 24.963], [4.97, 6.626, 24.913], [3.222, 5.333, 24.539], [10.218, 1.336, 22.952], [3.223, 0.082, 24.54], [1.468, 6.627, 24.906], [8.539, 2.393, 21.238], [1.467, 1.379, 24.91], [10.18, 1.112, 20.897], [10.126, 6.212, 20.93], [1.098, 2.635, 21.344], [6.721, 0.084, 24.539], [3.223, 3.863, 23.148], [8.469, 2.748, 23.437], [7.594, 0.16, 18.815], [6.717, 3.864, 23.15], [3.223, 1.336, 22.957], [4.971, 9.434, 24.966], [1.53, 3.634, 19.681], [6.716, 6.587, 22.957], [10.171, 9.975, 19.567], [6.718, 9.115, 23.147], [1.593, 0.109, 21.079], [10.22, 6.585, 22.953], [8.47, 7.999, 23.437], [6.719, 5.332, 24.541], [1.526, 9.223, 19.613], [4.93, 7.286, 17.694], [8.461, 8.99, 19.822], [3.332, 10.026, 19.433], [4.891, 8.724, 19.314], [1.474, 4.185, 24.963], [3.222, 6.586, 22.956], [4.974, 1.377, 24.915], [3.336, 2.303, 15.445], [8.472, 6.624, 24.907], [2.984, 6.374, 17.335], [6.696, 6.12, 20.698], [10.222, 3.861, 23.148], [4.971, 7.996, 23.438], [1.472, 2.747, 23.436], [10.222, 5.333, 24.536], [8.374, 10.362, 21.262], [6.889, 1.232, 20.865], [6.807, 1.398, 16.615], [4.97, 2.746, 23.44], [6.719, 1.338, 22.955], [1.441, 5.185, 21.064], [1.901, 2.73, 17.544], [10.208, 1.785, 16.575], [5.955, 8.481, 15.627], [3.783, 7.156, 15.656], [2.932, 7.598, 19.121], [1.501, 10.063, 13.597], [4.421, 3.303, 17.488], [1.39, 0.2, 17.855], [0.423, 8.934, 13.263], [5.993, 5.905, 15.867], [0.194, 2.096, 19.042], [2.723, 4.654, 16.308], [5.314, 7.227, 16.094], [9.094, 6.077, 17.074], [6.454, 4.857, 19.122], [6.134, 1.98, 18.982], [3.171, 3.208, 16.594], [10.254, 6.327, 17.946], [2.714, 9.999, 12.719], [6.459, 0.804, 17.93], [7.465, 4.056, 16.733], [4.393, 10.458, 14.816], [1.02, 6.858, 17.245], [0.711, 1.521, 17.607]]}, "structure_after_r2SCAN": {"cell_angstrom": [10.5, 10.5, 30.0], "elements": "O Si O Si O O O Si O O Si Si O O Si Si O Si O Si O O O O O O Si O O Si Si O Si O O O O O O O O O Si O Si Si Si Si O O O O O O O O Si Si O O O O Si Si O O Si O O O O Si O O Hf O Hf O O O O O O O Hf Hf O Hf O O O O O O O O O O O Hf O Hf O O O Hf Hf O Hf O Hf O O O O Hf O O O O O Hf Hf Hf O Hf O Hf O O O O O Hf Hf O Hf Hf Hf O Hf O Hf O O O O O O O P O O O O O O P O O O P P O P Ba Ba O P", "tags": "1001101011100111000101100011100111001000000110010111100010001011001111101211211111111112221221112222222121112221222121212221111122212112222111221111111111111111111111111", "positions_angstrom": [[6.234, 1.222, 12.185], [8.084, 5.656, 6.457], [2.458, 1.23, 7.654], [0.629, 1.729, 11.822], [4.095, 6.122, 9.772], [4.621, 7.228, 5.362], [2.558, 3.129, 9.672], [8.967, 0.831, 7.042], [4.051, 7.314, 12.084], [5.813, 8.067, 10.255], [2.981, 3.447, 11.207], [7.81, 8.662, 6.659], [7.625, 8.585, 8.292], [8.327, 6.666, 10.426], [3.161, 6.416, 11.073], [6.583, 9.17, 9.38], [8.011, 5.58, 8.086], [2.859, 3.557, 5.624], [8.404, 7.239, 6.13], [8.148, 6.473, 12.024], [5.014, 1.647, 7.1], [0.487, 0.827, 13.154], [9.746, 2.583, 11.82], [6.356, 9.006, 6.027], [0.539, 3.223, 7.822], [4.599, 8.04, 7.826], [5.968, 2.468, 11.146], [9.344, 4.34, 9.977], [6.564, 6.597, 12.346], [5.016, 5.669, 5.776], [3.93, 6.607, 8.252], [7.353, 10.095, 10.476], [1.238, 7.393, 9.079], [2.773, 4.979, 11.666], [9.648, 1.973, 6.093], [4.716, 5.544, 7.354], [0.794, 0.902, 10.416], [10.43, 6.488, 8.81], [6.643, 5.344, 5.692], [5.637, 10.237, 8.616], [2.336, 6.854, 8.01], [2.965, 3.714, 7.236], [6.07, 1.26, 8.247], [7.228, 3.438, 11.354], [5.575, 7.78, 11.842], [10.417, 3.417, 6.303], [4.815, 8.59, 6.296], [9.581, 9.1, 12.371], [9.85, 0.458, 8.336], [9.849, 9.346, 10.782], [8.438, 10.202, 12.818], [1.938, 2.615, 12.087], [1.815, 7.166, 10.586], [3.967, 4.629, 5.03], [7.546, 1.38, 7.6], [0.984, 8.976, 8.901], [7.024, 10.31, 12.045], [3.644, 0.997, 6.511], [3.87, 9.921, 6.081], [9.304, 4.615, 6.072], [4.525, 3.068, 11.53], [1.226, 3.705, 5.321], [9.056, 5.784, 9.293], [8.802, 3.806, 11.409], [8.76, 9.914, 6.254], [3.258, 1.998, 5.265], [0.095, 10.176, 9.579], [5.953, 9.192, 12.576], [5.929, 2.14, 9.574], [8.922, 7.676, 12.714], [1.775, 10.139, 15.039], [2.073, 2.758, 8.188], [9.574, 7.685, 18.906], [2.89, 9.402, 22.987], [4.542, 4.014, 19.363], [8.14, 5.526, 20.782], [1.137, 8.288, 23.273], [1.088, 8.09, 21.038], [8.349, 8.023, 21.189], [2.837, 2.757, 19.635], [5.067, 10.51, 17.713], [2.818, 5.323, 18.912], [4.827, 2.736, 21.132], [4.5, 5.451, 20.882], [3.23, 1.179, 20.75], [2.8, 6.655, 20.674], [5.04, 10.628, 20.591], [9.888, 0.374, 24.376], [8.136, 4.472, 24.802], [4.635, 4.472, 24.809], [6.464, 8.134, 19.36], [8.139, 1.666, 24.751], [1.14, 9.726, 24.799], [4.418, 8.011, 20.989], [8.799, 5.053, 12.469], [-0.195, 5.406, 18.706], [9.887, 9.402, 22.986], [8.136, 9.724, 24.802], [4.637, 6.915, 24.752], [2.889, 5.622, 24.378], [9.884, 1.625, 22.791], [2.89, 0.371, 24.378], [1.134, 6.916, 24.744], [8.206, 2.676, 21.075], [1.133, 1.668, 24.748], [9.847, 1.394, 20.741], [9.796, 6.504, 20.765], [0.763, 2.919, 21.182], [6.388, 0.372, 24.378], [2.89, 4.152, 22.987], [8.136, 3.036, 23.276], [7.289, 0.465, 18.658], [6.384, 4.153, 22.988], [2.889, 1.625, 22.796], [4.638, 9.723, 24.805], [1.194, 3.928, 19.525], [6.382, 6.876, 22.796], [9.845, 10.262, 19.424], [6.385, 9.404, 22.986], [1.27, 0.394, 20.912], [9.887, 6.874, 22.791], [8.136, 8.287, 23.275], [6.386, 5.621, 24.38], [1.21, 9.535, 19.43], [4.622, 7.549, 17.57], [8.135, 9.273, 19.659], [3.01, 10.346, 19.255], [4.551, 9.011, 19.162], [1.14, 4.474, 24.801], [2.889, 6.875, 22.794], [4.641, 1.666, 24.754], [3.008, 2.566, 15.3], [8.139, 6.913, 24.746], [2.672, 6.656, 17.165], [6.364, 6.412, 20.547], [9.888, 4.15, 22.986], [4.637, 8.285, 23.277], [1.139, 3.036, 23.274], [9.888, 5.622, 24.375], [8.031, 10.64, 21.101], [6.559, 1.516, 20.71], [6.487, 1.654, 16.45], [4.636, 3.035, 23.278], [6.386, 1.627, 22.794], [1.116, 5.47, 20.915], [1.566, 3.016, 17.392], [9.871, 2.076, 16.412], [5.739, 8.682, 15.529], [3.538, 7.39, 15.5], [2.619, 7.908, 18.961], [1.474, 10.132, 13.584], [4.083, 3.576, 17.341], [1.042, 0.507, 17.712], [0.461, 8.961, 13.216], [5.7, 6.113, 15.797], [-0.16, 2.403, 18.88], [2.395, 4.933, 16.159], [5.05, 7.452, 15.985], [8.825, 6.333, 16.85], [6.145, 5.14, 18.98], [5.81, 2.272, 18.808], [2.844, 3.487, 16.436], [9.936, 6.613, 17.773], [2.686, 10.157, 12.702], [6.145, 1.088, 17.782], [7.223, 4.297, 16.609], [4.344, 10.77, 14.73], [0.717, 7.163, 17.119], [0.371, 1.828, 17.453]]}, "run_times": ["melt and quench of 2 cells with the learned potential PET-MAD, 64 runs (169 atoms): 2,009 to 7,471 s each on 4 vCPUs (AMD EPYC, Intel Xeon).", "r²SCAN relaxation, 128 runs (169 atoms): 152 to 1,384 s each on 16 vCPUs (AMD EPYC, Intel Xeon).", "HSE06 single point, 4 runs (169 atoms): 619 to 763 s each on 16 vCPUs (AMD EPYC)."]}